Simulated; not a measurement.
{"formula": "GaAlN2", "space_group": "Pmc2_1", "property": "quasiparticle band gap", "method": {"name": "G₀W₀ from r²SCAN, without phonons or spin–orbit coupling, but for the values that name the coupling", "program": "dft", "known_error": "In our tests on 44 semiconductors without heavy atoms, none an oxide, G₀W₀ from r²SCAN missed the measured band gap by 0.15 eV on average, and was more often too wide."}, "notes": ["For the gap with spin–orbit coupling, each band edge is moved as the coupling moves it in r²SCAN.", "Excitons absorb light below this gap: by some tens of meV in a covalent semiconductor, by up to several tenths of an eV in an oxide, and by 1 to 4 eV where molecular ions or separate groups, such as NO₂⁻ or VO₄³⁻, hold them.", "The DFT code gives the quasiparticle levels, and our own scripts extrapolate them in plane waves and k-points and interpolate them onto a denser mesh of k-points."], "structure": {"cell": {"a": 3.145, "b": 5.438, "c": 5.093}, "sites": [["Ga", "2a", 0, 0.1683, 0], ["Al", "2b", 0.5, 0.3342, 0.4995], ["N", "2a", 0, 0.1734, 0.385], ["N", "2b", 0.5, 0.3404, 0.8712]], "relaxed_in": "r²SCAN", "starting_structure": "an ordered model of a disordered alloy, made by putting other elements into a structure from the Materials Project or the Crystallography Open Database and relaxing it with the learned potential PET-OMat"}, "values": {"band_gap_eV": 4.86, "gap_type": "direct", "valence_top_at": "Γ", "conduction_bottom_at": "Γ", "least_direct_gap_eV": 4.86, "numerical_error_eV": 0.06, "quasiparticle_weight_at_valence_top": 0.79, "quasiparticle_weight_at_conduction_bottom": 0.83, "gap_between_the_same_states_in_r²SCAN_eV": 3.56, "gap_between_the_same_states_with_bare_exchange_eV": 11.5, "band_gap_with_spin_orbit_eV": 4.85, "least_direct_gap_with_spin_orbit_eV": 4.85}, "ground_state": {"method": "r²SCAN", "program": "dft", "energy_above_hull_meV_per_atom": 3, "band_gap_eV": 3.56, "magnetic_order": "none"}, "notes_on_the_results": {"notes": ["On 96 k-points, with the screening and the empty bands cut off at 100 eV, G₀W₀'s gap is an unconverged 4.68 eV. Extrapolating the mesh, from 40 and 96 points, changes that by −0.01 eV. Extrapolating the basis, by runs with harder PAW files and cutoffs of up to 260 eV on a coarser mesh, and by a remainder that is fitted to higher cutoffs in small cells, changes it by +0.19 eV. The numerical error is about ±0.06 eV, mostly from the basis.", "Spin–orbit coupling changes r²SCAN's gap by under 0.02 eV."]}, "run_times": {"this_property": ["G₀W₀@r²SCAN quasiparticle energies with their ground state, 6 runs (8 atoms): from 9 s (12 k-points, 224 bands, 100 eV screening cutoff) to 92 s (12 k-points, 871 bands, 260 eV screening cutoff) on 4 vCPUs, summing to 3.9 min.", "r²SCAN single point with band energies, 2 runs (8 atoms, 108 k-points): 6 s (bands at 29 k-points) and 6 s (bands at 1 k-point) on 4 vCPUs (AMD EPYC).", "r²SCAN+SOC single point with band energies (8 atoms, 108 k-points, with a search for the band edges over many further k-points): 9 s on 16 vCPUs (AMD EPYC).", "Together these used 19 vCPU-minutes."]}}